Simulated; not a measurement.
{"series": "on several surfaces: first AlEt₃ monomer binds at X–H and loses Et as C₂H₆; and in this step the radical O takes a hydrogen from the grafted group's Et", "what_changes": "the surface", "about": "These values are gathered from the members' own records, and the series may have further members that aren't given here. A pair of members is compared in the methods that have both. The methods disagree on it if two put it in opposite orders, each by more than any stated margin, and it's otherwise too close to tell if one is within that margin. Signs are counted likewise. A percentage is null where the mean size is within the margin. Agreement between methods doesn't show that they're right.", "quantities": [{"quantity": "the reaction energy, in eV", "methods_and_checks": ["Plane-wave PAW DFT on slabs in VASP 6.6.1, with no zero-point terms. A learned potential proposed the structures, r²SCAN+rVV10 converged them, and any other method is a single point on those. This sort of step hasn't been checked against measurements. Where 17 of our saddles' energies from the gas were set against experiments, mostly for small molecules on silicon and metals, r²SCAN+rVV10 was off by 0.38 eV on average (70% of their mean size), and too low in 16. On the same structures the error was 0.30 eV (55%) in rev-vdW-DF2, 0.28 eV (51%) in RPBE. These checks, and any counts of repeated searches, are from calculations in our DFT code, another code. On our DFT code's structures for 81 cases, VASP's barriers and energies differed from that code's by a mean 0.016 eV in r²SCAN+rVV10 (1.4% of their mean size), by 0.009 eV or less in HSE06-D3(BJ) and RPBE (under 1%), and by 0.031 eV in rev-vdW-DF2 (3%). In the 38 quickest of 64 cases that were repeated whole, r²SCAN+rVV10's values differed by a median 0.013 eV (1%). But three of those searches ended with another path or site, and had values up to fourfold, or 1.5 eV, apart. RPBE has no dispersion term, so can put a state that dispersion binds, as it does a large adsorbed molecule, far too high. The methods' agreement is therefore also counted without it."], "members": [{"member": "hydroxylated α-Al₂O₃(0001), with 15.3 bridging OH per nm²", "note": "Its own record lists a doubt. Its radical was aimed by rule, with no wider search.", "r²SCAN+rVV10": -0.51, "HSE06-D3(BJ)": -0.32, "rev-vdW-DF2": -0.51, "RPBE": -0.48}, {"member": "α-cristobalite SiO₂(101) with 4.9 single silanols per nm²", "note": "Its own record lists a doubt. Its radical was aimed by rule, with no wider search.", "r²SCAN+rVV10": -0.44, "HSE06-D3(BJ)": -0.25, "rev-vdW-DF2": -0.43, "RPBE": -0.36}], "agreement": {"margin": 0.03, "all methods but RPBE": {"on_each_member's_sign": {"agree": 2, "disagree": 0}, "on_each_pair's_order": {"agree": 1, "disagree": 0}}, "all methods": {"on_each_member's_sign": {"agree": 2, "disagree": 0}, "on_each_pair's_order": {"agree": 1, "disagree": 0}}, "HSE06-D3(BJ) against r²SCAN+rVV10": {"on_each_member's_sign": {"agree": 2, "disagree": 0}, "on_each_pair's_order": {"agree": 1, "disagree": 0}, "mean_difference": 0.19, "mean_absolute_difference_as_percent_of_the_mean_size": 40.0, "mean_absolute_difference_in_changes_between_members_as_percent_of_their_mean_size": 0.0}, "rev-vdW-DF2 against r²SCAN+rVV10": {"on_each_member's_sign": {"agree": 2, "disagree": 0}, "on_each_pair's_order": {"agree": 1, "disagree": 0}, "mean_difference": 0.005, "mean_absolute_difference_as_percent_of_the_mean_size": 1.1, "mean_absolute_difference_in_changes_between_members_as_percent_of_their_mean_size": 14.3}, "RPBE against r²SCAN+rVV10": {"on_each_member's_sign": {"agree": 2, "disagree": 0}, "on_each_pair's_order": {"agree": 1, "disagree": 0}, "mean_difference": 0.055, "mean_absolute_difference_as_percent_of_the_mean_size": 11.6, "mean_absolute_difference_in_changes_between_members_as_percent_of_their_mean_size": 71.4}}}]}